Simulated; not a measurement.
{"formula": "C26H34N4O6S2", "space_group": "P-1", "property": "electric field gradients and quadrupole couplings", "method": {"name": "r²SCAN+rVV10", "program": "dft", "known_error": "In our tests on 74 crystals, 83 quadrupole couplings of various elements lay typically 10% from the measured ones, and within 25% four times in five, though small ones can be far off."}, "notes": ["The gradients are for atoms at rest. Vzz is the tensor's principal value of largest size. A coupling is the size of eQVzz/h, for the isotope's tabulated quadrupole moment Q (Stone, IAEA, INDC(NDS)-0833, 2021). A site's number counts its element's sites in the structure's order.", "Our tests had no ²H, and no ¹⁴N in a molecule. Where water or a CH₃, NH₃ or NH₄ group turns, a measured coupling is an average, and can be far smaller.", "The remaining notes are on the crystal's structure and ground state.", "In a crystal of molecules, the gap in r²SCAN+rVV10 was typically 35 to 45% narrower than by G₀W₀ in our tests."], "caution": "Some of these results are doubtful; see the notes after them.", "structure": {"cell": {"a": 7.159, "b": 10.482, "c": 10.336, "alpha": 108.04, "beta": 103.17, "gamma": 108.34}, "sites": [["C", "2i", 0.0066, 0.0329, 0.3527], ["C", "2i", 0.0127, 0.4314, 0.8186], ["C", "2i", 0.0603, 0.7462, 0.5645], ["C", "2i", 0.052, 0.6959, 0.9006], ["C", "2i", 0.0639, 0.954, 0.998], ["C", "2i", 0.0703, 0.2088, 0.099], ["C", "2i", 0.0868, 0.4658, 0.1985], ["C", "2i", 0.1311, 0.8958, 0.6443], ["C", "2i", 0.1548, 0.3352, 0.5172], ["C", "2i", 0.2205, 0.1164, 0.4341], ["C", "2i", 0.2943, 0.1627, 0.7945], ["C", "2i", 0.2946, 0.2673, 0.5169], ["C", "2i", 0.4252, 0.568, 0.6911], ["H", "2i", 0.0269, 0.7737, 0.2597], ["H", "2i", 0.1192, 0.7076, 0.0122], ["H", "2i", 0.1331, 0.484, 0.3137], ["H", "2i", 0.1428, 0.2221, 0.2105], ["H", "2i", 0.1404, 0.9675, 0.1091], ["H", "2i", 0.1641, 0.6903, 0.5604], ["H", "2i", 0.1851, 0.7356, 0.8662], ["H", "2i", 0.1914, 0.9957, 0.9596], ["H", "2i", 0.1997, 0.2486, 0.0614], ["H", "2i", 0.2334, 0.5024, 0.1773], ["H", "2i", 0.3288, 0.0636, 0.4347], ["H", "2i", 0.3553, 0.374, 0.9045], ["H", "2i", 0.4608, 0.3299, 0.5824], ["H", "2i", 0.4226, 0.6643, 0.0572], ["H", "2i", 0.439, 0.6798, 0.7439], ["H", "2i", 0.4655, 0.5271, 0.774], ["H", "2i", 0.4666, 0.4302, 0.3685], ["O", "2i", 0.1078, 0.7079, 0.2665], ["O", "2i", 0.1909, 0.4749, 0.9073], ["O", "2i", 0.212, 0.4819, 0.5957], ["N", "2i", 0.0899, 0.117, 0.7334], ["N", "2i", 0.4256, 0.3031, 0.8807], ["S", "2i", 0.3891, 0.0247, 0.7514]], "relaxed_in": "r²SCAN+rVV10", "starting_structure": "a measured one from the Crystallography Open Database"}, "values": {"sites": {"C1": {"Vzz_1e21_V_per_m2": -2.07, "asymmetry": 0.17}, "C2": {"Vzz_1e21_V_per_m2": 4.19, "asymmetry": 0.75}, "C3": {"Vzz_1e21_V_per_m2": 1.65, "asymmetry": 0.18}, "C4": {"Vzz_1e21_V_per_m2": 0.63, "asymmetry": 0.59}, "C5": {"Vzz_1e21_V_per_m2": -0.42, "asymmetry": 0.19}, "C6": {"Vzz_1e21_V_per_m2": -0.43, "asymmetry": 0.85}, "C7": {"Vzz_1e21_V_per_m2": 0.7, "asymmetry": 0.21}, "C8": {"Vzz_1e21_V_per_m2": -2.43, "asymmetry": 0.36}, "C9": {"Vzz_1e21_V_per_m2": -3.2, "asymmetry": 0.44}, "C10": {"Vzz_1e21_V_per_m2": 2.17, "asymmetry": 0.12}, "C11": {"Vzz_1e21_V_per_m2": -1.78, "asymmetry": 0.65}, "C12": {"Vzz_1e21_V_per_m2": 1.74, "asymmetry": 0.24}, "C13": {"Vzz_1e21_V_per_m2": 4.27, "asymmetry": 0.03}, "H1": {"Vzz_1e21_V_per_m2": 1.67, "asymmetry": 0.22, "isotope": "2H", "quadrupole_coupling_size_MHz": 0.116, "highest_NQR_line_MHz": 0.093}, "H2": {"Vzz_1e21_V_per_m2": 2.73, "asymmetry": 0.01, "isotope": "2H", "quadrupole_coupling_size_MHz": 0.189, "highest_NQR_line_MHz": 0.142}, "H3": {"Vzz_1e21_V_per_m2": 2.7, "asymmetry": 0.04, "isotope": "2H", "quadrupole_coupling_size_MHz": 0.187, "highest_NQR_line_MHz": 0.142}, "H4": {"Vzz_1e21_V_per_m2": 2.7, "asymmetry": 0.02, "isotope": "2H", "quadrupole_coupling_size_MHz": 0.187, "highest_NQR_line_MHz": 0.141}, "H5": {"Vzz_1e21_V_per_m2": 2.72, "asymmetry": 0.03, "isotope": "2H", "quadrupole_coupling_size_MHz": 0.188, "highest_NQR_line_MHz": 0.142}, "H6": {"Vzz_1e21_V_per_m2": 2.9, "asymmetry": 0.08, "isotope": "2H", "quadrupole_coupling_size_MHz": 0.2, "highest_NQR_line_MHz": 0.154}, "H7": {"Vzz_1e21_V_per_m2": 2.74, "asymmetry": 0.02, "isotope": "2H", "quadrupole_coupling_size_MHz": 0.189, "highest_NQR_line_MHz": 0.143}, "H8": {"Vzz_1e21_V_per_m2": 2.72, "asymmetry": 0.02, "isotope": "2H", "quadrupole_coupling_size_MHz": 0.188, "highest_NQR_line_MHz": 0.142}, "H9": {"Vzz_1e21_V_per_m2": 2.71, "asymmetry": 0.03, "isotope": "2H", "quadrupole_coupling_size_MHz": 0.187, "highest_NQR_line_MHz": 0.141}, "H10": {"Vzz_1e21_V_per_m2": 2.72, "asymmetry": 0.04, "isotope": "2H", "quadrupole_coupling_size_MHz": 0.188, "highest_NQR_line_MHz": 0.143}, "H11": {"Vzz_1e21_V_per_m2": 2.88, "asymmetry": 0.07, "isotope": "2H", "quadrupole_coupling_size_MHz": 0.199, "highest_NQR_line_MHz": 0.153}, "H12": {"Vzz_1e21_V_per_m2": 3.03, "asymmetry": 0.2, "isotope": "2H", "quadrupole_coupling_size_MHz": 0.209, "highest_NQR_line_MHz": 0.168}, "H13": {"Vzz_1e21_V_per_m2": 2.93, "asymmetry": 0.09, "isotope": "2H", "quadrupole_coupling_size_MHz": 0.202, "highest_NQR_line_MHz": 0.156}, "H14": {"Vzz_1e21_V_per_m2": 3.48, "asymmetry": 0.16, "isotope": "2H", "quadrupole_coupling_size_MHz": 0.24, "highest_NQR_line_MHz": 0.19}, "H15": {"Vzz_1e21_V_per_m2": 2.78, "asymmetry": 0.09, "isotope": "2H", "quadrupole_coupling_size_MHz": 0.192, "highest_NQR_line_MHz": 0.148}, "H16": {"Vzz_1e21_V_per_m2": 2.7, "asymmetry": 0.08, "isotope": "2H", "quadrupole_coupling_size_MHz": 0.186, "highest_NQR_line_MHz": 0.144}, "H17": {"Vzz_1e21_V_per_m2": 2.69, "asymmetry": 0.08, "isotope": "2H", "quadrupole_coupling_size_MHz": 0.186, "highest_NQR_line_MHz": 0.143}, "O1": {"Vzz_1e21_V_per_m2": 12.1, "asymmetry": 0.21, "isotope": "17O", "quadrupole_coupling_size_MHz": 7.49, "highest_NQR_line_MHz": 2.23}, "O2": {"Vzz_1e21_V_per_m2": -13.7, "asymmetry": 0.28, "isotope": "17O", "quadrupole_coupling_size_MHz": 8.49, "highest_NQR_line_MHz": 2.51}, "O3": {"Vzz_1e21_V_per_m2": 17.5, "asymmetry": 0.74, "isotope": "17O", "quadrupole_coupling_size_MHz": 10.8, "highest_NQR_line_MHz": 2.99}, "N1": {"Vzz_1e21_V_per_m2": 5.18, "asymmetry": 0.66, "Vzz_axis": "at 33° to its shortest bond (to C)", "isotope": "14N", "quadrupole_coupling_size_MHz": 2.56, "highest_NQR_line_MHz": 2.35}, "N2": {"Vzz_1e21_V_per_m2": -7.71, "asymmetry": 0.38, "Vzz_axis": "at 85° to the line to its nearest atom, an H", "isotope": "14N", "quadrupole_coupling_size_MHz": 3.81, "highest_NQR_line_MHz": 3.22}, "S": {"Vzz_1e21_V_per_m2": -18.4, "asymmetry": 0.97, "isotope": "33S", "quadrupole_coupling_size_MHz": 30.8, "highest_NQR_line_MHz": 17.7}}}, "ground_state": {"method": "r²SCAN+rVV10", "program": "dft", "energy_above_hull_meV_per_atom": 153, "magnetic_order": "none"}, "notes_on_the_results": {"notes": ["By Löwdin's projections, N1's p orbital along the axis of Vzz holds 1.12 electrons, and the two across it 1.43 each on average; N2's p orbital along the axis of Vzz holds 1.67 electrons, and the two across it 1.29 each on average. These counts move charge from anions to cations, so they compare only between sites with like neighbours, and to about 0.03 electron. In our tests such counts followed large changes of a gradient, but not always those of about 10%.", "Where the asymmetry is near 1, Vzz's sign and axis say little."]}, "run_times": {"this_property": ["r²SCAN+rVV10 single point with electric field gradients (72 atoms, 72 k-points): 26 s on 16 vCPUs (Intel Xeon).", "r²SCAN+rVV10 single point (72 atoms, 72 k-points): 76 s on 16 vCPUs (Intel Xeon).", "Together these used 27 vCPU-minutes."]}}